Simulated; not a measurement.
{"formula": "Nb3Fe2", "space_group": "P4/mmm", "property": "orbital make-up of the electronic states", "method": {"name": "r²SCAN, with Löwdin's projections of the states", "program": "our DFT code", "known_error": "In our tests on 61 crystals, our DFT code and VASP agreed within 0.05 eV on a centre and 1 point on a share nine times in ten, but another choice of orbitals often changes a share by 10 to 60% of itself, and typically moves a centre by 0.1 eV, or by 0.3 for an early metal's d and 0.7 for a metal's p."}, "notes": ["Our DFT code projects the states on free atoms' orbitals, made orthogonal by Löwdin's method, and our own script averages over energy, so counts and shares are approximate.", "A shell's centre is the mean energy of the middle 80% of its filled states, over all its element's atoms, and its marks are the means around their 10% and 90% points. Its count includes its share of the bonds, so a formally empty shell has one too.", "Energies are from the Fermi level, and states are counted down to −12 eV, or −17 for Nb 4d. A shell may have gaps between its marks, so its centre is a mean and needn't be a level. Weight in a distant band can pull a mark far out, and the centre too.", "Densities of states are of both spins, and are converged to about 5%, except beside narrow peaks and in dips. Those at the Fermi level are averaged over about 0.1 eV, so beside a steep edge they take in its tail.", "The rest of the states lies in shells that aren't named, such as most elements' outer s, or in no orbital, as between the atoms. Most metals' empty p shells aren't projected on, so their neighbours' counts and shares take in part of that weight.", "The remaining notes are on the crystal's structure and ground state.", "r²SCAN puts the magnetic metals Cr, Fe and Co too low in energy beside many of their compounds, so one that has been made can seem unstable, most of all where that element is among its competing phases.", "r²SCAN can give a metal moments that are too large, or that the real one lacks, and can choose the wrong order."], "caution": "The crystal's structure or ground state is in some doubt; see the notes after the results.", "values": {"filled_shells": {"Nb 4d": {"electrons_per_atom": 4.3, "centre_eV": -2.29, "lower_mark_eV": -4.1, "upper_mark_eV": -0.5}, "Fe 3d": {"electrons_per_atom": 6.8, "centre_eV": -2.26, "lower_mark_eV": -3.8, "upper_mark_eV": -0.7}}, "states_at_the_fermi_level_per_eV_per_atom": 0.81, "mean_states_per_eV_per_atom_in_ranges_from_the_fermi_level": {"−1.5 to 0 eV": 1.18, "−0.3 to 0 eV": 0.92, "0 to 0.3 eV": 0.83, "0 to 1.5 eV": 0.84}, "shares_at_the_fermi_level_percent": {"Nb 4d": 60, "Fe 3d": 27, "the rest": 14}, "states_at_the_fermi_level_per_eV_per_atom_of_its_element": {"Nb 4d": 0.81, "Fe 3d": 0.54}}, "structure": {"cell": {"a": 3.136, "c": 15.669}, "sites": [["Nb", "1a", 0, 0, 0], ["Nb", "1d", 0.5, 0.5, 0.5], ["Nb", "2g", 0, 0, 0.193], ["Nb", "2g", 0, 0, 0.3889], ["Fe", "2h", 0.5, 0.5, 0.0972], ["Fe", "2h", 0.5, 0.5, 0.2927]], "relaxed_in": "r²SCAN", "starting_structure": "a guess, made by putting other elements into a known structure and scaling its cell"}, "ground_state": {"method": "r²SCAN", "program": "our DFT code", "energy_above_hull_meV_per_atom": 94, "magnetic_order": "ferromagnetic", "kind_of_order_is_decided_in_this_method": false}, "notes_on_the_results": {"notes": ["Within 1.5 eV of the Fermi level the density of states, per eV and atom and averaged over about 0.1 eV, is highest (1.44) at −0.85 eV. Within 1.5 eV of the Fermi level it is lowest (0.63) at +0.65 eV.", "The remaining notes are on the crystal's structure and ground state.", "Another structure of this formula, one built by analogy with a form of Nb₃Os₂, in space group Cmm2, lies 54 meV per atom below the crystal.", "The magnetic order is undecided, since the lowest states are too close to rank with confidence."]}, "run_times": {"this_property": ["Our DFT code, r²SCAN single point with density of states (10 atoms, 363 k-points, 2,205-point k-mesh for the density of states, spin-polarised): 35 s on 16 vCPUs (AMD EPYC)."]}}